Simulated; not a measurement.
{"formula": "UHBrCl", "space_group": "R3m", "property": "magnetic ground state among collinear orders", "method": {"name": "r²SCAN+rVV10", "program": "dft", "known_error": "On compounds of Ce, Yb and the actinides in our tests, it told rightly whether a magnet has a net moment or is an antiferromagnet in 29 of 41, and gave moments to 30 of 43 that have no magnetic order. Its competing phases and elements may have used any of our builds. Put on one zero, their energies agreed within 0.13 meV per atom in nine of ten, but about one magnetic run in fifty ended in another state."}, "notes": ["The moments are spins alone, and a site's is that within a sphere whose radius is about 0.4 of its atom's shortest bond.", "The values with spin–orbit coupling rest on a further run, with no atom moved and the spins started along c. All the others leave it out. A small change in an actinide's spin doesn't show that the coupling matters little.", "A partly filled 5f shell has several states in r²SCAN, and a calculation can end in one that is up to 0.1 eV per atom above the lowest, with another gap and another ranking of the magnetic orders.", "The moments on uranium are the spins alone, without the orbital moment, which opposes the spin and is usually as large or larger. The real moments on uranium, and their order, may be quite different, or they may vanish.", "The fillings of the 5f orbitals in these states weren't compared, so some of the difference between them may not be a coupling of the spins.", "r²SCAN puts the filled 5f levels of uranium too high and the empty ones too low, so the real gap may be much wider than r²SCAN's, as it was by 1.5 to 2 eV in our tests of three dioxides.", "With spin–orbit coupling a gap in r²SCAN+rVV10 is usually too narrow, so it needn't be nearer the real one than the gap without."], "caution": "Some of these results are doubtful; see the notes after them.", "structure": {"cell": {"a": 3.943, "c": 20.228}, "sites": [["U", "3a", 0, 0, 0], ["H", "3a", 0, 0, 0.3347], ["Br", "3a", 0, 0, 0.7644], ["Cl", "3a", 0, 0, 0.5792]], "relaxed_in": "r²SCAN+rVV10", "starting_structure": "a calculated one from the Alexandria database"}, "values": {"magnetic_order": "antiferromagnetic", "kind_of_order_is_decided_in_this_method": true, "net_moment_μB_per_formula_unit": 0.0, "site_moments_μB": {"U": [2.3, -2.3]}, "with_spin_orbit": {"sizes_of_spin_moments_μB": {"U": 2.18}}, "without_it_on_the_same_k_points": {"sizes_of_spin_moments_μB": {"U": 2.3}}, "list_of_orders": [{"order": "the ground state's order (spins opposed in 2/3 of the U–U pairs at 3.95 Å, 1/3 at 6.84 Å and 1/3 at 7.12 Å)", "energy_meV_per_magnetic_atom": -21}, {"order": "spins opposed in 2/3 of the U–U pairs at 3.95 Å, 1/3 at 6.84 Å and 2/3 at 7.12 Å", "energy_meV_per_magnetic_atom": -21}, {"order": "spins opposed in 2/3 of the U–U pairs at 3.95 Å, 2/3 at 6.84 Å and 1/3 at 7.12 Å", "energy_meV_per_magnetic_atom": -19.4}, {"order": "spins opposed in 2/3 of the U–U pairs at 3.95 Å, 2/3 at 6.84 Å and 2/3 at 7.12 Å", "energy_meV_per_magnetic_atom": -19.4}, {"order": "parallel spins", "energy_meV_per_magnetic_atom": 0}]}, "ground_state": {"method": "r²SCAN+rVV10", "program": "dft", "energy_above_hull_meV_per_atom": 10}, "notes_on_the_results": {"notes": ["By their coarse meshes of k-points, the list's energies can be several meV off.", "Spins are opposed in 2/3 of the U–U pairs at 3.94 Å. The spins form (110) layers 2.0 Å apart, two up and two down.", "This is the lowest state found from 11 collinear starts. The list's distances and energies, per U, are from rougher runs with fewer k-points, on the structure relaxed from parallel spins. With the two compared states relaxed and with the full k-points, this state lies 22 meV per U below parallel spins. The list leaves out further states, from +0.2 up."]}}